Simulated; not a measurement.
{"formula": "BiCd2O2(PO4)", "space_group": "Cmc2_1", "property": "refractive index and optical absorption", "method": {"name": "r²SCAN by independent particles, moved to HSE06's gap, without excitons, local fields, phonons or spin–orbit coupling", "program": "dft", "known_error": "In our tests on 54 crystals with direct gaps over 1.2 eV, it missed the refractive index measured below the gap by 3% on average, while Abbe numbers were about a quarter too high, and absorption near the edge was often only half the measured."}, "notes": ["If p, d or f levels of Bi form a band edge, spin–orbit coupling mixes them, which can brighten a weak or forbidden transition, though not one that parity forbids, and can shrink the spread between polarisations.", "The onsets share the error of HSE06's gap. In our tests on 56 compounds of Tl, Pb or Bi, HSE06 without spin–orbit coupling missed the measured gap by 0.5 eV on average, and was usually too wide.", "Coordinates of k are in the reciprocal axes of the conventional cell.", "The remaining notes are on the crystal's structure and ground state.", "With spin–orbit coupling a gap in r²SCAN is usually too narrow, so it needn't be nearer the real one than the gap without."], "caution": "Some of these results are doubtful; see the notes after them.", "values": {"refractive_index_at_long_wavelengths": 1.95, "electronic_permittivity": 3.8, "refractive_index_at_589_nm": 1.99, "refractive_index_at_589_nm_by_polarisation": {"along a": 1.99, "along b": 1.95, "along c": 2.03}, "birefringence_at_long_wavelengths": 0.071, "birefringence_at_589_nm": 0.08, "abbe_number": 32, "onset_of_direct_absorption_at_1_per_μm_eV": 4.21, "onset_above_band_gap_eV": 0.03, "onset_of_direct_absorption_at_10_per_μm_eV": 5.31, "direct_absorption_at_589_nm_per_μm": 0, "efficiency_of_an_ideal_solar_cell_0.5_μm_thick_by_direct_absorption_percent": 0.0}, "structure": {"cell": {"a": 8.534, "b": 11.828, "c": 5.384}, "sites": [["Bi", "4a", 0, 0.0962, 0], ["Cd", "8b", 0.1942, 0.3939, 0.0035], ["P", "4a", 0, 0.3177, 0.5422], ["O", "4a", 0, 0.3261, 0.2536], ["O", "4a", 0, 0.4354, 0.6706], ["O", "8b", 0.1495, 0.2565, 0.6322], ["O", "8b", 0.1557, 0.0016, 0.2587]], "relaxed_in": "r²SCAN", "starting_structure": "a guess, made by putting other elements into another crystal's structure, and relaxing or resizing it with learned potentials"}, "ground_state": {"method": "r²SCAN", "program": "dft", "energy_above_hull_meV_per_atom": 0, "magnetic_order": "none"}, "notes_on_the_results": {"notes": ["Every transition is moved up by 0.88 eV, which makes the least direct gap 4.21 eV, as in HSE06. The band gap in HSE06 is 4.18 eV, and without phonons nothing is absorbed between the two.", "The transition across r²SCAN's least direct gap, at a point near k = (0.5, 0, 0), is weak: its Kane energy 2|p|²/m is 0.42 eV, as a mean over polarisations (0.00 along a, 0.00 along b and 1.2 along c). The first transition at that point whose mean Kane energy is 1 eV or more lies 1.24 eV higher.", "Some polarisation reaches 1 per μm at 4.21 eV, and at 4.93 eV all of them do, a spread of 0.72 eV. By axis, it is first reached at 4.93 eV along a, 4.33 eV along b and 4.21 eV along c.", "Up to 11 eV, the mean ε₂, smoothed by 0.1 eV, has peaks of 4.2 at 6.6 eV, 4.1 at 8.1 eV and 3.4 at 10.5 eV.", "Spin–orbit coupling, which is left out, narrows the least direct gap by 0.19 eV, and may move the onsets by as much.", "The remaining notes are on the crystal's structure and ground state.", "Without spin–orbit coupling, a wide gap in r²SCAN of an oxide of Bi is typically within about 10% of the measured edge of absorption."]}, "run_times": {"this_property": ["HSE06 single point with band energies (20 atoms, 36 k-points, bands at 3 k-points): 59 s on 16 vCPUs (Intel Xeon).", "r²SCAN single point with independent-particle optics (20 atoms, 72 k-points, 36-point k-mesh for the optics, 155 bands, k·p interpolation between the k-points): 1.7 min on 4 vCPUs (Intel Xeon).", "r²SCAN single point with independent-particle optics (20 atoms, 72 k-points, 1 k-point for the optics, 32 empty bands): 51 s on 4 vCPUs (Intel Xeon).", "Together these used 26 vCPU-minutes."]}}